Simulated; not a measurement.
{"formula": "Ba7In2Se6F8", "space_group": "C2/m", "property": "elastic stiffness", "method": {"name": "r²SCAN, from the stresses under strains of about 1% with the atoms relaxed, at 0 K", "program": "dft", "known_error": "In our tests of r²SCAN on semiconductors and insulators without moments, the bulk modulus was typically 6% from the measured one (167 crystals), and the shear modulus 4%, mostly too high (57)."}, "notes": ["The constants are the independent ones, in Voigt's notation, with x along a and y in the plane of a and b.", "The first three moduli are a polycrystal's, as Hill's means of Reuss's and Voigt's bounds, and they give the sound speeds and the Debye temperature. The hydrostatic bulk modulus is a single crystal's, in the limit of zero pressure. The minimum conductivity is Cahill's estimate of what vibrations alone would carry in the same solid fully disordered, at high temperature, and isn't the crystal's.", "An elastically stable crystal can still have unstable vibrations.", "The remaining notes are on the crystal's structure and ground state.", "The gap in r²SCAN is typically 20 to 30% too narrow, by our tests."], "structure": {"cell": {"a": 24.162, "b": 4.412, "c": 10.941, "beta": 106.85}, "sites": [["Ba", "2a", 0, 0, 0], ["Ba", "4i", 0.1721, 0, 0.24], ["Ba", "4i", 0.3654, 0, 0.0988], ["Ba", "4i", 0.4578, 0, 0.6457], ["In", "4i", 0.1716, 0, 0.624], ["Se", "4i", 0.0674, 0, 0.6336], ["Se", "4i", 0.2383, 0, 0.8496], ["Se", "4i", 0.3113, 0, 0.4994], ["F", "4i", 0.064, 0, 0.2604], ["F", "4i", 0.113, 0, 0.9968], ["F", "4i", 0.3835, 0, 0.836], ["F", "4i", 0.4766, 0, 0.1203]], "relaxed_in": "r²SCAN", "starting_structure": "a measured one from the Crystallography Open Database"}, "values": {"bulk_modulus_GPa": 42.1, "shear_modulus_GPa": 19.9, "young_modulus_GPa": 51.5, "poisson_ratio": 0.3, "elastically_stable": true, "elastic_constants_GPa": {"C11": 72.1, "C12": 29.5, "C13": 24.0, "C22": 89.1, "C23": 26.9, "C33": 62.1, "C44": 20.9, "C55": 15.9, "C66": 23.1, "C15": 0.5, "C25": -10.9, "C35": 6.7, "C46": -5.9}, "density_g_per_cm3": 5.41, "hydrostatic_bulk_modulus_GPa": 41.5, "bulk_modulus_bounds_GPa": [41.5, 42.7], "shear_modulus_bounds_GPa": [18.3, 21.5], "universal_anisotropy_index": 0.92, "bulk_over_shear_modulus": 2.12, "young_moduli_along_x_y_z_GPa": [58.0, 60.2, 44.7], "linear_compressibilities_along_x_y_z_per_TPa": [8.18, 5.05, 10.9], "longitudinal_sound_speed_km_per_s": 3.56, "transverse_sound_speed_km_per_s": 1.92, "mean_sound_speed_km_per_s": 2.14, "debye_temperature_K": 220, "minimum_lattice_thermal_conductivity_W_per_m_K": 0.49}, "ground_state": {"method": "r²SCAN", "program": "dft", "energy_above_hull_meV_per_atom": 0, "magnetic_order": "none"}, "run_times": {"this_property": ["r²SCAN relaxation in a fixed cell for the elastic constants, 9 runs (23 atoms, 40 k-points): from 17 s (3 steps) to 60 s (6 steps) on 16 vCPUs (AMD EPYC), summing to 5.8 min."]}}